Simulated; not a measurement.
{"film": "amorphous Ga–Zn oxide (Ga:Zn = 1:2)", "defect": "one added H", "method": "Plane-wave PAW DFT in VASP 6.6.1, with the potentials In_d, Ga_d_GW, Zn, O and H, at 450 eV, in a periodic amorphous cell of about 72 metal atoms, made self-consistent at the one k-point (¼, ¼, ¼). Each run begins with a rough one in PBEsol, which in a charged cell gives a BRMIX warning, as it starts from neutral atoms. Every run is a single point at a structure that r²SCAN relaxed in our DFT code, in a cell that a learned potential had quenched. A defect's structure is a minimum from a search about one site. It needn't be the lowest there, nor its charge the stable one. The cell has one defect for about 100 O, and a uniform background cancels any charge. Its O are matched to the perfect film's by the least movement, which also names any vacant site, and a distance from the defect is from the nearest of that site and its H. r²SCAN and LAK are meta-GGAs, and HSE06 is a screened hybrid. A shift is a core electron's binding energy, as XPS sees it, less its element's mean in the perfect cell. An initial-state shift has no hole, and is that of the depth of r²SCAN's 1s level, for the metals too. A shift with the hole comes from the cost in total energy of taking an electron from one atom's O 1s, In 3d, Ga 2p or Zn 2p shell and out of the cell, while the valence electrons relax, without spin, and the atoms and the other core electrons are held. That cost less the 1s level's depth is set against its mean over eight O, or two atoms of that metal, drawn at random from the perfect cell, and the difference is added to the initial-state shift. A defect's cell is aligned with the perfect one on the levels of the half of the atoms that lie furthest from the defect. The atoms described are any hydroxyl's O, the nearest metal to any H on metal and, where electrons are trapped, the nearby metal or pair of metals whose spheres gain most s electrons in r²SCAN. Beside an H, those must also match the metals that hold the electrons in our DFT code. If that leaves no O or no metal, the most changed one is added, which is that within 4 Å whose 1s level the defect moves most, up or down. In, Ga and Zn count as bonded to O within 2.65, 2.35 and 2.5 Å, and to H within 2.45, 2.2 and 2.25, and H to O within 1.3.", "film's_making": "The film is modelled by 7 cubic, periodic and stoichiometric cells of 156 atoms, with no surface and no hydrogen of their own. A learned potential cooled each from a melt, at 30 K/ps from 1,900 to 700 K, at no pressure. Most compositions were cooled more slowly, but those like this one then tend to crystallise. 1 more of this film's cells was dropped for beginning to crystallise. r²SCAN relaxed the cells to zero pressure, though a cube keeps a shear stress of about 1 GPa, and aged them: it put a vacancy (neutral, and +2) or a proton at each O, or a hydride beside each metal atom, relaxed, undid that and relaxed again, and kept any form that was over 0.04 eV lower with no O–O or metal–metal bond. A wider search can still find lower ones. A sputtered or ALD film isn't made so, and its structure may differ.", "known_errors": "An initial-state shift can have the wrong sign beside a defect: in our first 450 or so defects, r²SCAN's hole added 0.4 to 1.0 eV at a hydroxyl, and took 0.3 to 1.0 eV from a metal with trapped electrons, 0.2 ± 0.1 from a hydride's metal and 0.1 ± 0.2 from an O beside a vacancy. Beside a charged defect that was alone, with no free carriers, the shifts would be roughly 0.2 eV higher for each positive charge and lower for each negative one, which can be 100% of them, and that isn't added. The few drawn atoms leave the zero of the shifts with a hole unsure by about 0.04 eV, or 8% of a shift of 0.5 eV. In five defects' cells, a cutoff of 600 eV or four k-points moved r²SCAN's shifts by at most 0.01 eV, or 2% of their mean size. Between gases, such shifts were within about 5% of those of PySCF with all electrons, though each metal had only two or three gases. No larger cell was tried, and no second code has repeated a film.", "lab_check": "Against hydroxyls' measured O 1s shifts in eight crystalline hydroxides and oxyhydroxides, r²SCAN's were 14% (0.16 eV) off on average, mostly too small, which passes our bar of 25%. LAK's and HSE06's were 12% off. In amorphous InGaZnO₄, ZnGa₂O₄ and ZnAl₂O₄, seven separations of O 1s from a metal's line, less the same in that metal's own oxide, were 92% (0.23 eV) off in r²SCAN, which misses that bar, though the sources themselves scatter by 0.1 to 0.3 eV. The shifts of metal–metal bonds in GaSe and InSe had the right sign and were 33% too small, but are too few for a test. No shift at a vacancy or a hydride was checked.", "series": "XPS shifts: added H atoms in amorphous Ga–Zn oxide (Ga:Zn = 1:2)", "cell": {"name": "cell 3, site 113", "atoms_with_no_defect": "Ga24 Zn48 O84", "side_Å": 12.61, "film's_density_g/cm³": 5.14}, "charge": "−1", "hydrogen_is": "H on metal", "atoms_within_4_Å_of_the_defect_or_described_below,_by_their_numbers_in_this_cell,_xyz_in_Å": "H 156: 0.00 0.00 0.00; Zn 25: 0.29 -0.86 1.36; Zn 36: -1.42 0.95 0.23; Zn 30: 1.50 1.24 -0.27; O 139: 1.25 0.56 -2.05; O 83: 2.05 0.25 1.39; O 140: -2.19 -1.00 0.68; O 113: -0.14 2.59 -0.06; Zn 60: -0.41 -0.01 -2.69; O 108: -2.13 0.70 -1.57; O 142: 0.30 -2.82 1.08; O 89: 0.26 -0.72 3.26; Zn 48: -1.72 -2.87 0.75; O 126: -2.62 1.47 1.70; Zn 54: -0.08 2.98 1.82; Zn 26: -3.68 -0.33 -0.55; Zn 64: 1.66 0.78 3.30; Zn 52: 3.38 -1.13 1.36; O 90: 3.04 -2.35 -0.17; O 116: -0.98 -1.65 -3.36; O 119: 3.07 2.36 -0.32; Zn 40: -3.15 -0.35 2.29; O 146: 0.23 2.09 3.40", "about_this_form": ["This form came from a search for H on metal, which usually isn't the lowest at this charge: in r²SCAN a hydroxyl beside a metal–metal bond is often lower."], "atoms": [{"line": "O 1s of atom 140", "is": "the most changed O within 4 Å", "neighbours_(and_how_many_O_each_metal_has)": "Zn at 1.93 Å (4 O), Zn at 1.98 Å (4 O), Zn at 2.05 Å (5 O), Zn at 2.15 Å (4 O)", "from_the_defect_Å": 2.5, "in_the_perfect_film": "Zn at 1.96 Å (4 O), Zn at 2.00 Å (4 O), Zn at 2.05 Å (4 O), Zn at 2.06 Å (4 O)", "moved_from_there_Å": 0.61, "initial-state_shift_in_r²SCAN_eV": -0.89, "of_which_the_change_from_the_perfect_film_eV": -0.76, "shift_with_the_hole_eV": {"r²SCAN": -1.24, "LAK": -1.31, "HSE06": -1.29}}, {"line": "Zn 2p of atom 25", "is": "the nearest metal to an H on metal", "neighbours": "O at 1.91, 1.98 and 2.08 Å; H at 1.63 Å; nearest metal Zn at 2.73 Å", "from_the_defect_Å": 1.63, "in_the_perfect_film": "O at 1.93, 1.94, 1.96 and 1.98 Å; nearest metal Zn at 2.77 Å", "moved_from_there_Å": 0.22, "initial-state_shift_in_r²SCAN_eV": 0.38, "of_which_the_change_from_the_perfect_film_eV": 0.5, "shift_with_the_hole_eV": {"r²SCAN": -0.01, "LAK": -0.01, "HSE06": -0.04}}], "other_atoms_within_4_Å": {"columns": "the atom (and its neighbours), its distance from the defect in Å, its initial-state shift in r²SCAN, and the change in that from the perfect film, in eV", "rows": ["Zn 36 (4 O and 1 H, was 4 O) 1.73 0.03 -0.21", "Zn 30 (4 O and 1 H, was 4 O) 1.97 -0.50 -0.14", "O 139 (GaZn2) 2.47 -0.70 -0.30", "O 83 (Zn5, was Zn4) 2.49 -0.60 -0.60", "O 113 (GaZn3) 2.60 0.14 -0.55", "Zn 60 (4 O) 2.72 -0.21 -0.23", "O 108 (GaZn3) 2.74 -0.35 -0.35", "O 142 (GaZn3) 3.04 0.31 0.13", "O 89 (GaZn3) 3.35 -0.61 0.05", "Zn 48 (4 O) 3.43 -0.24 -0.21", "O 126 (GaZn2) 3.45 -0.41 -0.12", "Zn 54 (4 O) 3.50 0.25 -0.06", "Zn 26 (5 O, was 4 O) 3.74 -0.20 -0.55", "Zn 64 (5 O) 3.77 -0.72 -0.15", "Zn 52 (4 O) 3.81 0.12 -0.18", "O 90 (Ga2Zn) 3.85 0.53 0.00", "O 116 (Zn3) 3.87 -0.58 -0.09", "O 119 (Zn3) 3.89 -1.00 -0.27", "Zn 40 (4 O) 3.91 -0.43 -0.26", "O 146 (GaZn2) 4.00 -0.62 -0.06"]}, "initial-state_shifts_in_r²SCAN_of_the_cell's_84_O": {"mean_change_from_the_perfect_film_of_the_12_within_4_Å_eV": -0.24, "greatest_eV": {"here": 0.85, "at_the_same_sites_in_the_perfect_film": 0.91}, "number_over_+0.8_eV": {"here": 3, "at_the_same_sites_in_the_perfect_film": 3}}, "rough_addition_to_the_shifts_beside_the_defect_if_it_were_alone,_with_no_background_or_free_carriers,_as_a_point_charge_in_the_film's_calculated_static_permittivity_eV": -0.25, "mean_seconds_for_one_hole_on_16_vCPUs,_with_the_last_two_starting_from_r²SCAN's_orbitals": {"the start in PBEsol": 237, "r²SCAN": 290, "LAK": 451, "HSE06": 2457}, "run_times": ["r²SCAN ground state, with core levels and field gradients, in VASP, 2 runs (156 to 157 atoms): 485 to 569 s each on 16 vCPUs (AMD EPYC, Intel Xeon).", "single points with a core hole in r²SCAN, then LAK, then HSE06, in VASP, 2 runs (157 atoms): 2,978 to 3,897 s each on 16 vCPUs (AMD EPYC, Intel Xeon).", "LAK ground state, with core levels and field gradients, in VASP (157 atoms): 612 s on 16 vCPUs (AMD EPYC).", "HSE06 ground state, with core levels and field gradients, in VASP (157 atoms): 2,805 s on 16 vCPUs (AMD EPYC)."]}